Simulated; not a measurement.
{"formula": "InSb", "space_group": "F-43m", "property": "sound speeds, the Debye temperature, and rough estimates of the thermal conductivity", "method": {"name": "Christoffel's equation for sound, starting from the crystal as relaxed in rVV10", "program": "VASP 6.6.1", "run_in": "rVV10", "by_quantity": ["Debye temperature, longitudinal speed of sound, transverse speed of sound: rVV10, from the elastic constants"], "in_general": "The elastic constants, from strained cells in the ground state's own method, give the speeds and the Debye temperature. Cahill's model gives the conductivity of a glass, and Slack's formula a rough one for the crystal, with no scattering calculated and the anharmonicity guessed from Poisson's ratio. In our test on 51 measured crystals, with r²SCAN's elastic constants, Slack's was typically off by a factor of 2.6, either way. The ground state's own program gives the stresses. Our own scripts fit the elastic constants to them, and apply the published formulas."}, "values": {"longitudinal_sound_speed_of_a_polycrystal_in_km/s": 3.38, "shear_sound_speed_of_a_polycrystal_in_km/s": 1.84, "Debye_mean_of_the_sound_speeds_in_km/s": 2.03, "highest_sound_speed_in_any_direction_in_km/s": 3.6, "lowest_sound_speed_in_any_direction_in_km/s": 1.48, "acoustic_impedance_of_a_polycrystal_in_MRayl": 18.0, "Debye_temperature_from_the_elastic_constants_in_K": 182, "least_lattice_thermal_conductivity_at_300_K_by_Cahill's_model_in_W/(m_K)": 0.35, "lattice_thermal_conductivity_at_300_K_by_Slack's_formula_in_W/(m_K)": null}, "structure": {"cell": {"a": 6.659}, "sites": [["In", "4a", 0, 0, 0], ["Sb", "4c", 0.25, 0.25, 0.25]], "relaxed_in": "rVV10", "starting_structure": "a measured one from the Crystallography Open Database"}, "notes_on_the_results": {"notes": ["Sound, from the elastic constants by VASP's rVV10: in a polycrystal 3.38 km/s lengthwise and 1.84 in shear, from a bulk modulus of 37.0 GPa, a shear modulus of 18.0 GPa and a density of 5.32 g/cm³. Its acoustic impedance is 18.0 MRayl.", "The three waves' speeds in km/s are 3.14, 2.13 and 2.13 along a. Over all directions they range from 1.48 to 3.60.", "Debye temperature: 182 K, from a mean speed of 2.03 km/s, which is over the single crystal's directions and weights the slowest waves most.", "Cahill's model gives 0.35 W/(m K) at 300 K for the conductivity that its lattice would have as a glass, which is roughly the least that it could have.", "In rVV10 it is a metal, whose electrons carry and scatter heat, so Slack's estimate is left out."]}, "run_times": {"this_calculation": ["The learned potential PET-OMat, finite-difference Hessian to precondition DFT's relaxation, 2 runs (2 atoms): 10 s each on 4 vCPUs (AMD EPYC).", "VASP, rVV10 relaxation in a fixed cell for the elastic constants, 2 runs (2 atoms, 17×17×17 k-mesh, 3 steps): 4.7 to 5.0 min each on 16 vCPUs (AMD EPYC).", "Together these used 2.6 vCPU-hours."]}}